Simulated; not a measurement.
{"formula": "SrCu4Ga2", "space_group": "I4/mcm", "property": "orbital make-up of the electronic states", "method": {"name": "r²SCAN, with Löwdin's projections of the states", "program": "our DFT code", "known_error": "In our tests on 61 crystals, our DFT code and VASP agreed within 0.05 eV on a centre and 1 point on a share nine times in ten, but another choice of orbitals often changes a share by 10 to 60% of itself, and typically moves a centre by 0.1 eV, or by 0.3 for an early metal's d and 0.7 for a metal's p."}, "notes": ["Our DFT code projects the states on free atoms' orbitals, made orthogonal by Löwdin's method, and our own script averages over energy, so counts and shares are approximate.", "A shell's centre is the mean energy of the middle 80% of its filled states, over all its element's atoms, and its marks are the means around their 10% and 90% points. Its count includes its share of the bonds, so a formally empty shell has one too.", "Energies are from the Fermi level, and states are counted down to −12 eV, or −17 for Ga 4s and Ga 4p. A shell may have gaps between its marks, so its centre is a mean and needn't be a level. Weight in a distant band can pull a mark far out, and the centre too.", "Densities of states are of both spins, and are converged to about 5%, except beside narrow peaks and in dips. Those at the Fermi level are averaged over about 0.1 eV, so beside a steep edge they take in its tail.", "The rest of the states lies in shells that aren't named, such as most elements' outer s, or in no orbital, as between the atoms. Most metals' empty p shells aren't projected on, so their neighbours' counts and shares take in part of that weight.", "The empty d shell of Sr is projected on for the shares, and not for the counts.", "The d shell of Sr is wide enough to take in part of the neighbours' states, so its weight at the Fermi level can be too high."], "values": {"filled_shells": {"Cu 3d": {"electrons_per_atom": 9.7, "centre_eV": -3.24, "lower_mark_eV": -4.2, "upper_mark_eV": -2.2}, "Ga 4s": {"electrons_per_atom": 1.4, "centre_eV": -6.6, "lower_mark_eV": -8.8, "upper_mark_eV": -1.6}, "Ga 4p": {"electrons_per_atom": 2.9, "centre_eV": -2.83, "lower_mark_eV": -5.9, "upper_mark_eV": -0.4}}, "states_at_the_fermi_level_per_eV_per_atom": 0.39, "mean_states_per_eV_per_atom_in_ranges_from_the_fermi_level": {"−1.5 to 0 eV": 0.42, "−0.3 to 0 eV": 0.4, "0 to 0.3 eV": 0.39, "0 to 1.5 eV": 0.27}, "shares_at_the_fermi_level_percent": {"Ga 4p": 46, "Cu 3d": 18, "Sr 4d": 18, "Ga 4s": 3, "the rest": 15}, "states_at_the_fermi_level_per_eV_per_atom_of_its_element": {"Sr 4d": 0.49, "Cu 3d": 0.13, "Ga 4s": 0.047, "Ga 4p": 0.63}}, "structure": {"cell": {"a": 7.789, "c": 7.464}, "sites": [["Sr", "4a", 0, 0, 0.25], ["Cu", "16l", 0.1383, 0.6383, 0.1624], ["Ga", "8h", 0.3415, 0.8415, 0]], "relaxed_in": "r²SCAN", "starting_structure": "a calculated one from the Alexandria database"}, "ground_state": {"method": "r²SCAN", "program": "our DFT code", "energy_above_hull_meV_per_atom": 30, "magnetic_order": "none"}, "notes_on_the_results": {"notes": ["Within 1.5 eV of the Fermi level the density of states, per eV and atom and averaged over about 0.1 eV, is highest (0.51) at −1.40 eV. Within 1.5 eV of the Fermi level it is lowest (0.16) at the upper end of that range."]}, "run_times": {"this_property": ["Our DFT code, r²SCAN single point with density of states, 2 runs (14 atoms, 7×7×7 k-mesh, 12×12×12 k-mesh for the density of states): 30 to 41 s each on 16 vCPUs (AMD EPYC).", "Of these, the runs added for the analysis of the shells (methods run: r²SCAN) used 11 vCPU-minutes.", "Of these, the runs added for the analysis of the Fermi level (methods run: r²SCAN) used 8.0 vCPU-minutes.", "A calculation may also rest on runs that weren't added for it."]}}